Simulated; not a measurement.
{"formula": "Hf2Ir2BiSb", "space_group": "Pm", "property": "refractive index and optical absorption", "method": {"name": "r²SCAN by independent particles, moved to HSE06's gap, without excitons, local fields, phonons or spin–orbit coupling", "program": "dft", "known_error": "In our tests on 54 crystals with direct gaps over 1.2 eV, it missed the refractive index measured below the gap by 3% on average, while Abbe numbers were about a quarter too high, and absorption near the edge was often only half the measured."}, "notes": ["The onsets share the error of HSE06's gap. In our tests on nine compounds of Pd, Pt or Ir without moments, none an oxide, fluoride or chloride, HSE06 missed the measured gap by 0.3 eV on average, either way.", "The remaining notes are on the crystal's structure and ground state.", "The ground state's band edges weren't searched for again with spin–orbit coupling, so its gap with that may be too wide. The ground state's two gaps alone don't show whether spin–orbit coupling has inverted the bands.", "Without spin–orbit coupling, the gap in r²SCAN of a compound of Pb, Bi or Po can be far wider than the real one, as it is in PbTe and Bi₂Te₃.", "With spin–orbit coupling a gap in r²SCAN is usually too narrow, unless the bands are inverted, so it needn't be nearer the real one than the gap without."], "caution": "Some of these results are doubtful; see the notes after them.", "structure": {"cell": {"a": 11.012, "b": 4.493, "c": 11.021, "beta": 109.49}, "sites": [["Hf", "1a", 0, 0, 0], ["Hf", "1a", 0.2467, 0, 0.7486], ["Hf", "1a", 0.4979, 0, 0.4952], ["Hf", "1a", 0.7467, 0, 0.2477], ["Hf", "1b", 0.1219, 0.5, 0.3691], ["Hf", "1b", 0.3712, 0.5, 0.1248], ["Hf", "1b", 0.6245, 0.5, 0.8744], ["Hf", "1b", 0.8738, 0.5, 0.6226], ["Ir", "1a", 0.0027, 0, 0.7524], ["Ir", "1a", 0.2468, 0, 0.4911], ["Ir", "1a", 0.4964, 0, 0.2516], ["Ir", "1a", 0.752, 0, 0.002], ["Ir", "1b", 0.1232, 0.5, 0.1231], ["Ir", "1b", 0.3686, 0.5, 0.8737], ["Ir", "1b", 0.6245, 0.5, 0.6189], ["Ir", "1b", 0.8678, 0.5, 0.3682], ["Bi", "1a", 0.4978, 0, 0.999], ["Bi", "1a", 0.749, 0, 0.7486], ["Bi", "1a", 0.9976, 0, 0.4972], ["Bi", "1b", 0.3729, 0.5, 0.6225], ["Sb", "1a", 0.2474, 0, 0.2468], ["Sb", "1b", 0.1227, 0.5, 0.874], ["Sb", "1b", 0.6223, 0.5, 0.372], ["Sb", "1b", 0.8733, 0.5, 0.1231]], "relaxed_in": "r²SCAN", "starting_structure": "a calculated one from the Open Quantum Materials Database"}, "values": {"refractive_index_at_long_wavelengths": 3.94, "electronic_permittivity": 15.5, "refractive_index_at_589_nm": 4.36, "refractive_index_at_589_nm_by_polarisation": {"along b": 4.31, "nearly perpendicular to the bc plane": 4.37, "at 7° from c": 4.39}, "birefringence_at_long_wavelengths": 0.008, "birefringence_at_589_nm": 0.076, "abbe_number": null, "onset_of_direct_absorption_at_1_per_μm_eV": 0.86, "onset_above_band_gap_eV": 0.06, "onset_of_direct_absorption_at_10_per_μm_eV": 2.07, "direct_absorption_at_589_nm_per_μm": 10, "efficiency_of_an_ideal_solar_cell_0.5_μm_thick_by_direct_absorption_percent": 24.4}, "ground_state": {"method": "r²SCAN", "program": "dft", "energy_above_hull_meV_per_atom": 0, "magnetic_order": "none"}, "notes_on_the_results": {"notes": ["Every transition is moved up by 0.31 eV, which makes the least direct gap 0.80 eV, as in HSE06. That is also its band gap.", "The transition across r²SCAN's least direct gap, at Γ, is allowed: its Kane energy 2|p|²/m is 4.85 eV, as a mean over polarisations. That is summed over the 3 transitions within about 0.03 eV of the lowest.", "The polarisations' onsets lie close together: their spread, from where one reaches 1 per μm to where all do, is 0.02 eV.", "Up to 8 eV, the mean ε₂, smoothed by 0.1 eV, has peaks of 27 at 3.8 eV, 18 at 5.4 eV and 16 at 6.0 eV.", "Light of 589 nm lies above the direct gap, so the index there is the real part of a complex one, which we haven't tested and which can change fast with the wavelength. The mean index rises by 0.4288 from 656 to 486 nm, for an Abbe number of 7.8, which doesn't count, since the crystal absorbs at or near those wavelengths.", "Sunlight (AM1.5G) offers 54.5 mA/cm² above the band gap of 0.80 eV, of which a film 500 nm thick on a mirror, with no reflection at its front, absorbs 51.5. With only the radiative loss of a perfect absorber with that gap, a film's efficiency would be 24.4%.", "Spin–orbit coupling, which is left out, narrows the least direct gap by 0.13 eV, and may move the onsets by as much.", "Spin–orbit coupling may invert these bands, which would make this spectrum's edge false."]}, "run_times": {"this_property": ["HSE06 single point with band energies (24 atoms, 48 k-points, bands at 5 k-points): 2.9 min on 32 vCPUs (Intel Xeon).", "r²SCAN single point with independent-particle optics (24 atoms, 72 k-points, 36-point k-mesh for the optics, 409 bands, k·p interpolation between the k-points): 7.3 min on 16 vCPUs (Intel Xeon).", "r²SCAN single point with independent-particle optics (24 atoms, 72 k-points, 1 k-point for the optics, 110 empty bands): 2.1 min on 16 vCPUs (Intel Xeon).", "Together these used 4.0 vCPU-hours."]}}